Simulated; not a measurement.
{"formula": "BeGeN2", "space_group": "I-42d", "property": "surface energy and band edges", "of": {"face": "(1 0 1)", "terminations": ["half a plane of Be, with N at 0.47 Å beneath it as cut", "half a plane of Be, with N at 0.40 Å beneath it as cut"]}, "method": {"name": "r²SCAN on a slab", "program": "dft"}, "notes": ["The cut leaves half of one plane on each side, and a face that ends in a whole plane can have very different values.", "The cut breaks 15.3 Be–N (1.77 Å) and 5.1 Ge–N (1.86 Å) bonds per nm², for the two new faces together.", "The slab's two sides differ, so its energy and stress are their means, and any pair of numbers is in the order of the terminations.", "The slab is bare and stoichiometric. A learned potential (PET-OMat) chose its cut.", "The remaining notes are on the crystal's structure and ground state.", "The gap in r²SCAN is typically 20 to 30% too narrow, by our tests."], "caution": "Some of these results are doubtful; see the notes after them.", "values": {"mean_surface_energy_J_per_m2": null, "ionisation_energy_eV": null, "electron_affinity_eV": null}, "structure": {"cell": {"a": 4.177, "c": 8.429}, "sites": [["Be", "4a", 0, 0, 0], ["Ge", "4b", 0, 0, 0.5], ["N", "8d", 0.2321, 0.25, 0.125]], "relaxed_in": "r²SCAN", "starting_structure": "a calculated one from the Alexandria database", "slab": {"atoms": 80, "thickness_A": 18.7, "surface_cell": {"a": 5.15, "b": 7.83, "gamma": 103.0}}}, "ground_state": {"method": "r²SCAN", "program": "dft", "energy_above_hull_meV_per_atom": 0, "magnetic_order": "none"}, "notes_on_the_results": {"notes": ["As cut, the slab has an electric field inside, from a polar cut or from charge that passes between its sides, and it wasn't relaxed. Another termination of this face needn't have one. Such a field tilts a slab's levels, and makes its energy depend on its thickness. So its figures are unreliable, and none is given as a value."], "on_the_method": {"known_error": "None applies, since it gives no value."}}, "run_times": {"this_property": ["The learned potential PET-OMat, first guess at the structure, which DFT may not use (8 atoms): 7 s on 4 vCPUs (Intel Xeon).", "The learned potential PET-OMat, screening and relaxations of candidate slabs, 4 runs (at most 128 atoms): from 34 s (1 face) to 4.2 min (13 faces) on 16 vCPUs, summing to 7.7 min.", "r²SCAN relaxation in a fixed cell, 5 runs (cell with vacuum): from 9 s (32 atoms, 16 k-points, 5 steps) to 66 s (80 atoms, 36 k-points, 5 steps) on 16 vCPUs, summing to 2.8 min.", "r²SCAN single point, 10 runs: from 4 s (8 atoms, 144 k-points) to 58 s (8 atoms, 2,970 k-points) on 4 vCPUs, summing to 4.2 min.", "r²SCAN single point, 14 runs: from 9 s (48 atoms, 16 k-points, cell with vacuum) to 2.6 min (80 atoms, 78 k-points, cell with vacuum) on 16 vCPUs, summing to 12 min.", "r²SCAN single point with band energies, 2 runs (cell with vacuum): 24 s (48 atoms, 16 k-points, bands at 38 k-points) and 99 s (80 atoms, 78 k-points, bands at 21 k-points) on 16 vCPUs (AMD EPYC).", "r²SCAN single point with band energies, 2 runs (8 atoms, bands at 1 k-point): 3 s (75 k-points) and 9 s (5×5×5 k-mesh) on 4 vCPUs.", "HSE06 single point with band energies (8 atoms, 75 k-points, bands at 1 k-point): 7 s on 16 vCPUs (AMD EPYC).", "HSE06 single point, 2 runs (cell with vacuum): 21 s (32 atoms, 9 k-points) and 76 s (48 atoms, 15 k-points) on 16 vCPUs (AMD EPYC).", "Together these used 7.3 vCPU-hours.", "These runs were for 6 cuts of its faces together."]}}